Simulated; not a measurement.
{"formula": "MoSb2", "space_group": "Cmc2_1", "property": "orbital make-up of the electronic states", "method": {"name": "r²SCAN, with Löwdin's projections of the states", "program": "our DFT code", "known_error": "In our tests on 61 crystals, our DFT code and VASP agreed within 0.05 eV on a centre and 1 point on a share nine times in ten, but another choice of orbitals often changes a share by 10 to 60% of itself, and typically moves a centre by 0.1 eV, or by 0.3 for an early metal's d and 0.7 for a metal's p."}, "notes": ["Our DFT code projects the states on free atoms' orbitals, made orthogonal by Löwdin's method, and our own script averages over energy, so counts and shares are approximate.", "A shell's centre is the mean energy of the middle 80% of its filled states, over all its element's atoms, and its marks are the means around their 10% and 90% points. Its count includes its share of the bonds, so a formally empty shell has one too.", "Energies are from the Fermi level, and states are counted down to −17 eV. A shell may have gaps between its marks, so its centre is a mean and needn't be a level. Weight in a distant band can pull a mark far out, and the centre too.", "Densities of states are of both spins, and are converged to about 5%, except beside narrow peaks and in dips. Those at the Fermi level are averaged over about 0.1 eV, so beside a steep edge they take in its tail.", "The rest of the states lies in shells that aren't named, such as most elements' outer s, or in no orbital, as between the atoms. Most metals' empty p shells aren't projected on, so their neighbours' counts and shares take in part of that weight.", "These states are calculated without spin–orbit coupling, which would split Sb 5p."], "caution": "The crystal's structure or ground state is in some doubt; see the notes after the results.", "values": {"filled_shells": {"Mo 4d": {"electrons_per_atom": 5.7, "centre_eV": -2.18, "lower_mark_eV": -5.8, "upper_mark_eV": -0.5}, "Sb 5s": {"electrons_per_atom": 1.6, "centre_eV": -9.8, "lower_mark_eV": -11.9, "upper_mark_eV": -5.6}, "Sb 5p": {"electrons_per_atom": 3.2, "centre_eV": -3.61, "lower_mark_eV": -7.4, "upper_mark_eV": -1.4}}, "states_at_the_fermi_level_per_eV_per_atom": 0.14, "mean_states_per_eV_per_atom_in_ranges_from_the_fermi_level": {"−1.5 to 0 eV": 0.63, "−0.3 to 0 eV": 0.26, "0 to 0.3 eV": 0.24, "0 to 1.5 eV": 0.57}, "shares_at_the_fermi_level_percent": {"Mo 4d": 66, "Sb 5p": 25, "Sb 5s": 4, "the rest": 4}, "states_at_the_fermi_level_per_eV_per_atom_of_its_element": {"Mo 4d": 0.28, "Sb 5s": 0.009, "Sb 5p": 0.053}}, "structure": {"cell": {"a": 3.425, "b": 12.872, "c": 5.937}, "sites": [["Mo", "4a", 0, 0.0981, 0], ["Sb", "4a", 0, 0.2922, 0.2146], ["Sb", "4a", 0, 0.4393, 0.8603]], "relaxed_in": "r²SCAN", "starting_structure": "a calculated one from the Open Quantum Materials Database"}, "ground_state": {"method": "r²SCAN", "program": "our DFT code", "energy_above_hull_meV_per_atom": 77, "magnetic_order": "none"}, "notes_on_the_results": {"notes": ["Within 1.5 eV of the Fermi level the density of states, per eV and atom and averaged over about 0.1 eV, is highest (0.93) at −0.65 eV. Within 1.5 eV of the Fermi level it is lowest (0.12) at −0.05 eV.", "The remaining notes are on the crystal's structure and ground state.", "Another structure of this formula, one built by analogy in space group C2/m, lies 72 meV per atom below the crystal.", "The ground state's bands, in r²SCAN, touch or overlap only slightly, and that functional can close a real gap."]}, "run_times": {"this_property": ["Our DFT code, r²SCAN single point with density of states (6 atoms, 726 k-points, 4,400-point k-mesh for the density of states): 75 s on 16 vCPUs (Intel Xeon)."]}}